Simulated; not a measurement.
{"formula": "La2Cu3Ga", "space_group": "Fmmm", "property": "optical response and colour of a metal", "method": {"name": "r²SCAN", "program": "dft", "known_error": "In our tests on 21 metals, its reflectance near 633 nm missed the measured one by 4 percentage points in the median, but by 19 to 28 in copper, TiN and AuAl₂, and in an earlier test by 38 in VN."}, "notes": ["The spectrum is that of independent particles, without local fields or spin–orbit coupling. The free electrons' damping isn't calculated, but taken as 0.1 eV. The transitions between bands are smeared by 0.1 eV, and their lifetimes, which would smooth peaks and dips, are left out.", "A reflectance is a flat surface's at normal incidence, and the colour is that of its mirror reflection in daylight. They and ε are means over polarisations. The film is free-standing and has that mean ε, and the sunlight is AM1.5G. The sphere is far smaller than the wavelength, and a value for a range is a mean over photon energy.", "r²SCAN puts the filled d bands of Cu too high, so any transitions from them begin too low, in a true metal by some tenths of an eV. r²SCAN misplaces the f levels of La, so the transitions from or to them are unreliable.", "The lowest plasmon is taken as the first energy at which ε₁ rises through zero with an ε₂ under 2, or under 5 if that zero is sharp. The strongest peak of energy loss can lie far higher. Over 8 eV ε₁ often grazes zero, so the plasmon can be many eV wide, and another zero could have counted. Its energy hasn't been tested against measurement."], "values": {"unscreened_plasma_energy_of_free_electrons_eV": 3.25, "least_unscreened_plasma_energy_over_polarisations_eV": 2.46, "polarisation_of_plasmon_and_onset": "along b", "lowest_plasmon_eV": 12.2, "interband_onset_eV": null, "reflectance_percent": {"450 nm": 44, "550 nm": 55, "633 nm": 71, "650 nm": 73}, "permittivity_at_633_nm": {"ε1": -11, "ε2": 9.2}, "interband_ε2": {"0.5 eV": 106, "0.75 eV": 65, "1 eV": 39, "1.25 eV": 28, "1.5 eV": 22, "2 eV": 8.4, "3 eV": 8.2, "5 eV": 6.8}, "plasmonic_quality_−ε1/ε2_at_633_nm": 1.2, "colour_CIELAB": {"L*": 81, "a*": 6, "b*": 14, "C*": 15}, "sunlight_absorbed_by_an_opaque_piece_percent": 34, "daylight_through_a_10_nm_film_percent": 43, "width_of_hyperbolic_range_eV": 0.0, "absorption_of_a_small_sphere_in_water_um2_per_um3": {"400 to 700 nm": 28, "700 to 1350 nm": 4.2}, "mean_interband_ε2_from_800_to_2500_nm": 48}, "structure": {"cell": {"a": 7.97, "b": 8.634, "c": 15.087}, "sites": [["La", "8f", 0.25, 0.25, 0.25], ["La", "8g", 0.2382, 0, 0], ["Cu", "8i", 0, 0, 0.1675], ["Cu", "16m", 0, 0.2483, 0.4173], ["Ga", "8i", 0, 0, 0.3353]], "relaxed_in": "r²SCAN", "starting_structure": "a calculated one from the Alexandria database"}, "ground_state": {"method": "r²SCAN", "program": "dft", "energy_above_hull_meV_per_atom": 37, "magnetic_order": "none"}, "notes_on_the_results": {"notes": ["The free electrons' plasma energy is 3.25 eV (2.5 along a, 3.6 along b and 3.6 along c). The plasmon is given for light polarised along b, where the crystal conducts best. That polarisation's ε₁ first rises through zero at 4.45 eV, but with an ε₂ of 4.5 that is too damped to count as a plasmon. With such a loss a zero counts only if its width is under a fifth of its energy, and this one's width is 1.50 eV. The lowest zero that is sharp, or has little loss, is the plasmon at 12.20 eV.", "Up to 8 eV, the mean ε₂ of the transitions between bands has a local peak of 7.0 at 5.2 eV. For light polarised along b, the ε₂ of the transitions between bands is already over 1 at 0.3 eV, the lowest energy that is looked at, so no onset is given. A clear window, in which it stays under 1 just above the plasmon, is looked for only where the plasmon lies under 5 eV.", "At 633 nm, depending on the polarisation, it reflects 72% along a, 74% along b and 69% along c, a contrast of 5 points.", "The absorption of a small sphere of it in water has no strong, clear peak between 0.5 and 5 eV, but rises to 62 μm² per μm³ by 5 eV. The sphere's plasmon needs ε₁ near −3.5 and a small ε₂.", "From 2.62 eV to 3.48 eV, ε₁ is negative for one polarisation and positive for another, and that is the widest of several such stretches. But to count as hyperbolic it has to be larger in size than ε₂ in both, and no such range is 0.05 eV wide. Within that stretch it comes nearest at 2.84 eV, where ε is 2.4 + 7.6i along a, −3.3 + 7.9i along b and −3.3 + 8.5i along c."]}, "run_times": {"this_property": ["r²SCAN single point with independent-particle optics (12 atoms, 243 k-points, 215 bands, k·p interpolation between the k-points): 2.1 min on 4 vCPUs (AMD EPYC)."]}}